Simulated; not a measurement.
{"formula": "CaRu2GeC", "space_group": "Cmcm", "property": "optical response and colour of a metal", "method": {"name": "r²SCAN", "program": "dft", "known_error": "In our tests on 21 metals, its reflectance near 633 nm missed the measured one by 4 percentage points in the median, but by 19 to 28 in copper, TiN and AuAl₂, and in an earlier test by 38 in VN."}, "notes": ["The spectrum is that of independent particles, without local fields or spin–orbit coupling. The free electrons' damping isn't calculated, but taken as 0.1 eV. The transitions between bands are smeared by 0.1 eV, and their lifetimes, which would smooth peaks and dips, are left out.", "A reflectance is a flat surface's at normal incidence, and the colour is that of its mirror reflection in daylight. They and ε are means over polarisations. The film is free-standing and has that mean ε, and the sunlight is AM1.5G. The sphere is far smaller than the wavelength, and a value for a range is a mean over photon energy. The dip is the lowest clear local minimum from 390 to 750 nm, and its place is only rough.", "The lowest plasmon is taken as the first energy at which ε₁ rises through zero with an ε₂ under 2, or under 5 if that zero is sharp. The strongest peak of energy loss can lie far higher. Over 8 eV ε₁ often grazes zero, so the plasmon can be many eV wide, and another zero could have counted. Its energy hasn't been tested against measurement."], "values": {"unscreened_plasma_energy_of_free_electrons_eV": 3.63, "least_unscreened_plasma_energy_over_polarisations_eV": 2.9, "polarisation_of_plasmon_and_onset": "along a", "lowest_plasmon_eV": 15.58, "interband_onset_eV": null, "reflectance_percent": {"450 nm": 43, "550 nm": 42, "633 nm": 46, "650 nm": 47}, "permittivity_at_633_nm": {"ε1": 0.2, "ε2": 13}, "dip_in_reflectance": {"wavelength_nm": 520, "reflectance_percent": 42}, "interband_ε2": {"0.5 eV": 47, "0.75 eV": 34, "1 eV": 38, "1.25 eV": 30, "1.5 eV": 20, "2 eV": 13, "3 eV": 13, "5 eV": 7.0}, "colour_CIELAB": {"L*": 72, "a*": 2, "b*": 0, "C*": 3}, "sunlight_absorbed_by_an_opaque_piece_percent": 46, "daylight_through_a_10_nm_film_percent": 34, "width_of_hyperbolic_range_eV": 0.0, "absorption_of_a_small_sphere_in_water_um2_per_um3": {"400 to 700 nm": 18, "700 to 1350 nm": 7.1}, "mean_interband_ε2_from_800_to_2500_nm": 32}, "structure": {"cell": {"a": 3.931, "b": 10.971, "c": 7.295}, "sites": [["Ca", "4c", 0, 0.4556, 0.25], ["Ru", "8f", 0, 0.1629, 0.0556], ["Ge", "4c", 0, 0.731, 0.25], ["C", "4a", 0, 0, 0]], "relaxed_in": "r²SCAN", "starting_structure": "a calculated one, made by putting other elements into a structure from the Materials Project or the Crystallography Open Database and relaxing it with the learned potential PET-OMat"}, "ground_state": {"method": "r²SCAN", "program": "dft", "energy_above_hull_meV_per_atom": 49, "magnetic_order": "none"}, "notes_on_the_results": {"notes": ["The free electrons' plasma energy is 3.63 eV (4.0 along a, 2.9 along b and 3.9 along c). The plasmon is given for light polarised along a, where the crystal conducts best. That polarisation's ε₁ first rises through zero at 1.85 eV, but with an ε₂ of 10 that is too damped to count as a plasmon. The lowest zero that is sharp, or has little loss, is the plasmon at 15.58 eV.", "For light polarised along a, the ε₂ of the transitions between bands is already over 1 at 0.3 eV, the lowest energy that is looked at, so no onset is given. A clear window, in which it stays under 1 just above the plasmon, is looked for only where the plasmon lies under 5 eV.", "At 633 nm, by axis, ε is 0.43 + 11i along a, −0.30 + 18i along b and 0.48 + 11i along c. Depending on the polarisation, it reflects 42% along a, 53% along b and 43% along c, a contrast of 10 points by the unrounded values.", "The absorption of a small sphere of it in water has no strong, clear peak between 0.5 and 5 eV, but rises to 62 μm² per μm³ by 5 eV. The sphere's plasmon needs ε₁ near −3.5 and a small ε₂.", "From 3.21 eV to 8 eV, the highest that is looked at, ε₁ is negative for one polarisation and positive for another, and that is the widest of several such stretches. But to count as hyperbolic it has to be larger in size than ε₂ in both, and no such range is 0.05 eV wide. Within that stretch it comes nearest at 3.45 eV, where ε is 2.8 + 8.1i along a, −7.5 + 21i along b and −0.23 + 9.4i along c."]}, "run_times": {"this_property": ["r²SCAN single point with independent-particle optics (10 atoms, 400 k-points, 140 bands, k·p interpolation between the k-points): 2.1 min on 4 vCPUs (AMD EPYC)."]}}